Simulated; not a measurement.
{"formula": "Nd3Au3Bi4", "space_group": "I-43d", "property": "lattice thermal conductivity", "of": {"temperature_K": 600}, "method": {"name": "the phonons' Boltzmann equation with three-phonon, four-phonon and isotope scattering, and wave-like tunnelling between branches, on forces from r²SCAN+rVV10", "program": "Our DFT code, phono3py 4.13 and FourPhonon 1.3, with our own scripts for the force constants", "known_error": "In our test of r²SCAN near 300 K on 44 crystals that are bonded in three dimensions, it lay typically 13% above single crystals' measured values and 50% above polycrystals', and one in ten was off by a factor of 2."}, "notes": ["The crystal is taken as perfectly ordered, and any mixing of its elements on one kind of site, as in a solid solution, would usually lower the conductivity, and greatly if their masses differ widely.", "The conductivity is a mean over directions, for the perfect lattice as it is at 0 K, whether or not that survives to this temperature.", "The force constants were fitted to the forces in 50 randomly displaced supercells, with Born charges found by perturbation theory in our DFT code with r²SCAN.", "The strongest bonds set the cubic forces' share, which says little of a loosely held atom.", "The carriers' medians are weighted by the heat that each mode carries, and that of the free path needn't be the product of the other two. These medians follow whichever modes still carry the heat, so more scattering can raise them.", "Branches are counted from the lowest at each wavevector.", "The phonons' mesh has 343 wavevectors, and a listed mode's share of the heat is that of all its equivalent wavevectors together. The modes nearest Γ also stand for the longer waves that the mesh misses, so their shares, and those of the lowest frequencies, depend on the mesh.", "Tunnelling between branches is in the conductivity, and is left out of the shares of the heat and of the medians.", "The 4f levels of Nd, which scatter phonons and hold heat in a real crystal, are left out.", "Wavevectors q are in the reciprocal axes of the conventional cell.", "The vibrations are calculated without spin–orbit coupling, which can shift them with such heavy atoms.", "Our tests of these vibrations against measurement had no crystal with a partly filled 4f shell in the core.", "The remaining notes are on the crystal's structure and ground state.", "Nd is calculated as trivalent, with its 4f electrons held in the core, so their moment and levels are left out. Its PAW file is pslibrary's, regenerated with an added f projector that was set by agreement with VASP.", "The ground state leaves out spin–orbit coupling, which may narrow or close its gap.", "Without spin–orbit coupling, the gap in r²SCAN+rVV10 of a compound of Pb, Bi or Po can be far wider than the real one, as it is in PbTe and Bi₂Te₃."], "caution": "The crystal's structure or ground state is in some doubt; see the notes after the results.", "structure": {"cell": {"a": 10.212}, "sites": [["Nd", "12a", 0.375, 0, 0.25], ["Au", "12b", 0.875, 0, 0.25], ["Bi", "16c", 0.0887, 0.0887, 0.0887]], "relaxed_in": "r²SCAN+rVV10", "starting_structure": "a calculated one from the Materials Project"}, "values": {"conductivity_W_per_m_K": 0.77, "isotopically_pure_conductivity_W_per_m_K": 0.79, "conductivity_in_100_nm_grains_W_per_m_K": 0.6, "frequency_below_which_heat_is_carried_in_100_nm_grains_cm-1": {"50%": 28, "90%": 70}, "percent_of_heat_by_the_lowest_three_branches_in_100_nm_grains": 80, "lattice_thermal_diffusivity_mm2_per_s": 0.5, "isochoric_heat_capacity_MJ_per_m3_K": 1.55, "heat_carriers": {"median_free_path_nm": 24, "median_speed_km_per_s": 1.6, "median_lifetime_ps": 12, "percent_of_heat_capacity_that_carries_half_the_heat": 0.44}, "frequency_below_which_heat_is_carried_cm-1": {"50%": 24, "90%": 55}, "percent_of_heat_by_frequency_cm-1": {"0 to 20": 27, "20 to 30": 32, "30 to 40": 25, "40 to 50": 5, "50 to 60": 3, "60 to 70": 1, "70 to 80": 2, "80 to 90": 1, "over 90": 4}, "percent_of_heat_by_branch": {"1": 32, "2": 21, "3": 31, "4": 1, "5": 1, "6": 1, "7 to 60": 13}, "modes_that_carry_the_most_heat": [{"branch": 3, "at": "q = (1/7, 1/7, 0)", "equivalent_wavevectors": 12, "frequency_cm-1": 22, "speed_km_per_s": 3.3, "lifetime_ps": 19, "percent_of_heat": 16.0}, {"branch": 1, "at": "q = (1/7, 1/7, 0)", "equivalent_wavevectors": 12, "frequency_cm-1": 11, "speed_km_per_s": 1.7, "lifetime_ps": 57, "percent_of_heat": 12.9}, {"branch": 3, "at": "q = (2/7, 1/7, 1/7)", "equivalent_wavevectors": 24, "frequency_cm-1": 37, "speed_km_per_s": 2.9, "lifetime_ps": 8.3, "percent_of_heat": 7.9}, {"branch": 2, "at": "q = (1/7, 1/7, 0)", "equivalent_wavevectors": 12, "frequency_cm-1": 13, "speed_km_per_s": 1.9, "lifetime_ps": 23, "percent_of_heat": 6.2}, {"branch": 3, "at": "q = (2/7, 0, 0)", "equivalent_wavevectors": 6, "frequency_cm-1": 30, "speed_km_per_s": 3.1, "lifetime_ps": 17, "percent_of_heat": 5.2}, {"branch": 1, "at": "q = (2/7, 1/7, 1/7)", "equivalent_wavevectors": 24, "frequency_cm-1": 20, "speed_km_per_s": 1.6, "lifetime_ps": 16, "percent_of_heat": 4.9}, {"branch": 2, "at": "q = (2/7, 1/7, 1/7)", "equivalent_wavevectors": 24, "frequency_cm-1": 20, "speed_km_per_s": 1.6, "lifetime_ps": 12, "percent_of_heat": 3.6}, {"branch": 1, "at": "q = (3/7, 2/7, 1/7)", "equivalent_wavevectors": 48, "frequency_cm-1": 28, "speed_km_per_s": 1.4, "lifetime_ps": 9.9, "percent_of_heat": 3.6}], "heat_capacity_weighted_anharmonic_linewidth_percent_of_frequency": 3.3, "cubic_forces_at_classical_thermal_displacements_percent_of_harmonic": 28, "four_phonon_percent_of_heat_carrying_phonons_scattering": 8, "tunnelling_percent_of_conductivity": 19}, "ground_state": {"method": "r²SCAN+rVV10", "program": "our DFT code", "energy_above_hull_meV_per_atom": 0, "magnetic_order_without_4f_moments": "none"}, "notes_on_the_results": {"notes": ["The conductivity would be 8% higher without four-phonon scattering, and unchanged in the relaxation-time approximation.", "Our own correction for the longest sound waves, which phono3py's mesh samples poorly, gives 15% of the conductivity.", "The grains' walls are taken to scatter every phonon. The conductivity in grains includes 0.15 W/(m K) of tunnelling, which was calculated again with the walls' scattering added to the modes' widths.", "Tunnelling isn't calculated again for the mean values without four-phonon scattering and with one isotope of each element, but is held at 0.15 W/(m K).", "By the fitted force constants, the lowest optical mode at Γ is 45 cm⁻¹, with 59% of its kinetic energy on Au, 23% on Bi and 18% on Nd; and the lowest mode of the waves that double the cell, at N, is 35 cm⁻¹, moving the atoms mostly across the wavevector, with 40% of its kinetic energy on Au, 37% on Bi and 23% on Nd. Under 40 cm⁻¹ the fit can be off by tens of cm⁻¹, and can hide a weak instability. A mode can be low because its atoms are heavy, so these shares needn't show which atom is held most loosely.", "A separate calculation of its harmonic spectrum, by frozen waves, found no imaginary mode at its own wavevectors.", "The remaining notes are on the crystal's structure and ground state.", "A further run in VASP shows that spin–orbit coupling may open, close or invert a gap in the ground state."]}, "run_times": {"this_property": ["Drawing of randomly displaced supercells: 1 s on 4 vCPUs (AMD EPYC).", "Our DFT code, r²SCAN+rVV10 single point, 54 runs: from 18 s (60 atoms, 4 k-points) to 2.2 min (100 atoms, 12 k-points) on 16 vCPUs, summing to 36 min.", "Our DFT code, r²SCAN DFPT permittivity and Born charges with their ground state (20 atoms, 5×5×5 k-mesh, 10×10×10 k-mesh for the field's response in a reduced basis): 11 min on 16 vCPUs (AMD EPYC).", "phono3py and FourPhonon, phonon Boltzmann transport with three-phonon scattering and randomly sampled four-phonon processes, after a fit of force constants to given forces (20 atoms, 343 three-phonon q-points): 2.2 min on 16 vCPUs (AMD EPYC).", "Together these used 13 vCPU-hours."]}}